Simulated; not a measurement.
{"material": "amorphous Sb₃₁Te₆₉", "family": "infrared chalcogenide glasses", "design": {"base": "Te", "second": "Sb", "second_percent": 31, "third": null, "third_percent": 0, "fourth": null, "fourth_percent": 0}, "nominal_atomic_percent": {"Sb": 31.0, "Te": 69.0}, "method": "One cell of this glass, which learned potentials quenched from the melt and DFT then relaxed. One cell's values scatter about the glass's. The melts were cooled under a load, which was chosen to bring six trial glasses near their measured densities. So fast a quench leaves more disorder than a real glass has, and the composition may really crystallise or unmix. VASP then calculated the cells in r²SCAN+rVV10 at one k-point, without spin. A cell counts as relaxed if no force is over 0.15 eV/Å. A learned potential proposes how the ions follow a strain or a field, and directions in which it slides are pinned. That can leave one cell's modulus a fifth too high. The moduli are Voigt's averages, an upper bound. Neighbours are counted within 0.4 Å of the sum of their covalent radii but not across four-membered rings, and their means are over the atoms. The mean bond length averages each kind of bond's median. The formation energy is from the elements' crystals and molecules, whose runs had their own cutoff and k-meshes, with no correction. The electrons' responses are plain r²SCAN's. The spectrum is of independent electrons on a finer mesh, with the empty bands raised by HSE06's shift. Tauc's line is fitted where α is 100,000 to 400,000 per cm. The index is at 1550 nm, from that spectrum alone. The index leaves out the defects' absorption, below the Tauc gap or under 0.25 eV in r²SCAN. A nearly gapless cell's index can be a fifth from the others'.", "check_against_measurements": {"summary": "Against measurements on chalcogenide films and glasses, this method's mean error, and its root-mean-square error in a change, were: density 3% low and 4% (32 cases, and 1 with no value); Young's modulus 14% low and 20% (32 cases); index 7% high and 11% (18 cases); dielectric constant κ 4% high and 24% (8 cases, and 2 with no value); Tauc gap 22% low and 29% (27 cases). Over amorphous materials of all sorts, they were 1% high and 2% for 50 bond lengths, and 1% high and 13% for 53 coordination numbers. Between like materials the Tauc gap did no better than predicting no change. There were too few cases to judge dielectric constant κ. No formation energy or thermal conductivity was compared.", "properties": {"density": {"bar": "met", "least_change_taken_as_resolved": "10%"}, "Young's modulus": {"bar": "missed, with an error in a change of 20%, against a bar of 13% and 44% for predicting no change", "least_change_taken_as_resolved": "22%"}, "refractive index": {"bar": "missed, with an error in a change of 11%, against a bar of 3.5% and 22% for predicting no change", "least_change_taken_as_resolved": "13%"}, "mean bond length": {"bar": "missed, with an error in a change of 2.7% among films, against a bar of 2% and 22% for predicting no change", "least_change_taken_as_resolved": "4%"}, "mean coordination number": {"bar": "missed, with an error in a change of 13% (15% among films), against a bar of 10% and 69% for predicting no change", "least_change_taken_as_resolved": "17%"}}, "failed": {"Tauc gap, between like materials": "an error in a change of 29%, against a bar of 9% and 24% for predicting no change"}}, "atoms_in_the_cell": {"Sb": 32, "Te": 71}, "density_g_per_cm3": 5.831, "youngs_modulus_gpa": 17.496, "mean_coordination": 2.66, "mean_bond_length_angstrom": 2.911, "formation_energy_ev_per_atom": 0.034, "refractive_index": 4.742, "tauc_gap_ev": 0.708, "bulk_modulus_gpa": 17.636, "shear_modulus_gpa": 6.554, "hse06_gap_between_levels_at_gamma_ev": 0.254, "failures": ["It gave no response to a field. Its gap in r²SCAN is under 0.25 eV, which is too narrow for a finite field."], "structure_from_the_learned_potential": {"cubic_cell_side_angstrom": 15.202, "positions_angstrom": {"Sb": [[10.381, 8.439, 4.294], [10.507, 11.708, 0.839], [13.441, 12.638, 12.232], [5.968, 4.174, 7.69], [14.022, 3.916, 11.922], [0.152, 6.814, 14.363], [8.896, 9.684, 8.758], [4.635, 9.424, 11.174], [3.736, 10.933, 4.964], [2.116, 4.291, 1.438], [13.982, 15.178, 0.18], [10.446, 1.178, 8.508], [12.345, 3.907, 2.309], [3.753, 14.391, 4.95], [6.733, 12.657, 2.643], [2.946, 7.6, 8.244], [9.685, 5.183, 14.693], [6.463, 10.249, 14.629], [0.272, 1.613, 3.912], [9.993, 1.057, 0.92], [8.594, 13.308, 9.691], [12.221, 10.634, 6.639], [14.877, 0.285, 10.004], [2.175, 11.768, 11.887], [2.834, 1.831, 7.783], [2.556, 2.175, 13.256], [0.214, 13.771, 6.994], [3.011, 12.423, 0.748], [7.35, 3.134, 12.082], [2.049, 7.133, 4.481], [9.14, 4.0, 5.359], [14.332, 7.739, 10.311]], "Te": [[9.399, 6.984, 8.114], [3.153, 5.0, 6.9], [5.635, 11.112, 8.609], [5.139, 4.855, 3.229], [1.037, 13.653, 4.288], [9.117, 0.447, 11.106], [13.058, 7.531, 12.914], [1.733, 6.943, 10.919], [8.844, 8.355, 14.713], [3.321, 4.768, 13.882], [11.494, 9.787, 9.87], [11.52, 2.97, 14.471], [14.449, 12.636, 1.347], [8.164, 12.684, 14.894], [8.447, 14.933, 3.284], [10.475, 12.922, 3.42], [7.208, 10.403, 11.888], [5.776, 13.494, 10.026], [8.388, 7.622, 11.922], [5.69, 1.407, 7.962], [14.375, 7.722, 1.682], [1.038, 14.101, 12.932], [10.941, 1.573, 5.464], [3.025, 2.007, 4.911], [10.805, 11.376, 12.044], [14.949, 10.956, 10.393], [4.713, 1.63, 11.46], [7.9, 6.831, 5.333], [6.367, 2.935, 4.877], [0.04, 7.402, 7.095], [9.737, 5.009, 11.803], [8.588, 9.608, 2.369], [7.053, 6.804, 2.548], [7.615, 0.979, 14.344], [12.726, 0.791, 2.609], [2.836, 10.847, 8.006], [12.496, 10.435, 3.811], [9.416, 3.662, 2.296], [4.258, 8.288, 13.763], [1.67, 9.945, 14.081], [8.697, 14.625, 7.166], [4.731, 12.669, 13.755], [9.375, 10.675, 6.131], [0.988, 9.799, 3.98], [4.489, 10.417, 2.111], [11.743, 6.847, 1.794], [5.122, 4.552, 10.615], [14.722, 1.372, 7.275], [13.004, 5.078, 9.491], [12.193, 4.062, 5.342], [6.136, 2.651, 0.822], [11.963, 7.414, 7.006], [2.902, 14.218, 8.082], [8.927, 3.685, 8.315], [4.522, 8.256, 5.465], [1.521, 1.072, 1.415], [13.981, 10.854, 14.455], [5.677, 7.344, 9.5], [12.8, 1.405, 11.54], [1.247, 2.897, 10.799], [4.638, 14.569, 2.118], [0.121, 4.479, 3.71], [0.202, 10.424, 6.588], [12.4, 13.522, 6.308], [12.336, 13.85, 9.074], [6.287, 12.292, 5.484], [2.716, 7.156, 1.653], [11.375, 14.077, 14.379], [14.919, 4.078, 15.122], [6.713, 4.866, 14.411], [0.086, 4.652, 7.861]]}}, "structure_relaxed_by_dft": {"cubic_cell_side_angstrom": 15.452, "positions_angstrom": {"Sb": [[10.606, 8.61, 4.337], [10.529, 11.557, 0.98], [13.464, 12.667, 12.621], [6.208, 3.905, 7.025], [13.575, 3.745, 12.231], [0.049, 7.002, 14.692], [9.073, 9.802, 8.837], [4.523, 9.591, 11.479], [3.779, 11.193, 5.109], [1.834, 4.294, 1.374], [14.215, 15.359, 0.058], [10.758, 1.16, 8.503], [12.896, 4.128, 2.469], [4.301, 15.025, 5.549], [6.981, 12.949, 2.819], [2.838, 7.475, 9.026], [9.998, 5.176, 14.631], [6.382, 10.408, 14.966], [0.423, 1.68, 4.038], [10.323, 1.04, 0.767], [9.009, 13.446, 9.394], [12.519, 10.949, 6.573], [0.223, 0.594, 10.329], [2.184, 11.863, 12.397], [2.98, 1.954, 8.152], [2.421, 2.144, 13.448], [0.372, 14.095, 7.118], [3.251, 12.959, 1.076], [7.506, 3.435, 12.175], [2.56, 7.336, 4.669], [9.409, 4.099, 5.001], [14.502, 8.069, 10.761]], "Te": [[9.214, 7.103, 8.033], [2.747, 5.165, 7.42], [5.656, 11.142, 8.913], [4.922, 4.922, 3.215], [1.643, 13.975, 4.57], [9.318, 0.26, 10.986], [13.215, 7.879, 13.325], [1.548, 6.867, 11.515], [8.735, 8.376, 14.813], [3.33, 4.635, 14.294], [11.75, 9.824, 9.813], [11.026, 2.725, 13.596], [14.774, 13.009, 1.506], [8.245, 12.8, 15.391], [8.945, 15.234, 3.122], [10.815, 13.086, 3.364], [6.955, 10.814, 12.183], [6.197, 13.667, 9.945], [8.343, 8.116, 11.984], [5.843, 1.274, 7.978], [14.679, 7.876, 1.834], [0.957, 14.213, 13.255], [11.404, 1.671, 5.418], [3.015, 2.385, 5.32], [10.983, 11.316, 12.099], [15.264, 10.883, 10.733], [4.525, 1.445, 11.683], [8.014, 6.797, 5.138], [6.569, 2.89, 4.386], [15.135, 7.485, 7.344], [9.45, 5.477, 11.57], [8.798, 9.625, 2.334], [6.993, 6.582, 2.389], [7.868, 0.867, 14.549], [13.101, 0.937, 2.507], [2.954, 11.09, 8.031], [12.779, 10.509, 3.769], [9.89, 3.691, 1.848], [4.175, 8.505, 14.149], [1.608, 10.055, 14.581], [8.972, 15.005, 6.984], [4.695, 12.849, 14.097], [9.606, 10.884, 6.222], [1.062, 9.814, 4.253], [4.7, 10.832, 2.234], [12.022, 6.992, 1.88], [5.068, 4.158, 10.93], [15.142, 1.385, 7.565], [12.702, 5.251, 9.88], [12.348, 4.3, 5.433], [6.346, 2.536, 0.59], [12.152, 7.566, 7.373], [3.077, 14.468, 8.247], [8.939, 3.751, 7.836], [4.94, 8.614, 5.5], [1.78, 1.348, 1.571], [14.223, 11.086, 14.987], [5.54, 7.308, 10.142], [13.131, 1.065, 11.439], [1.03, 3.251, 11.127], [4.985, 14.962, 2.323], [0.088, 4.529, 3.942], [0.223, 10.507, 6.795], [12.757, 13.837, 6.175], [12.365, 14.141, 8.897], [6.214, 12.709, 5.763], [2.879, 7.27, 1.843], [11.752, 14.198, 14.533], [14.851, 4.215, 15.274], [7.04, 4.92, 14.63], [15.154, 4.853, 8.478]]}}, "run_times": ["melt and quench on a learned NEP in LAMMPS, and an anneal on PET-MAD-S 1.6, 6 runs (97 to 103 atoms): 768 to 1,557 s each on 4 vCPUs (AMD EPYC).", "r²SCAN+rVV10 relaxation in VASP, 6 runs (97 to 103 atoms): 960 to 2,816 s each on 16 vCPUs (AMD EPYC, Intel Xeon).", "a step, with no result, 4 runs: 58 to 167 s each on 16 vCPUs (AMD EPYC, Intel Xeon).", "r²SCAN+rVV10 elastic constants in VASP, 6 runs (97 to 103 atoms): 1,327 to 1,921 s each on 16 vCPUs (AMD EPYC).", "HSE06 levels in VASP, 4 runs (97 to 103 atoms): 156 to 291 s each on 16 vCPUs (AMD EPYC).", "r²SCAN optical spectrum in VASP, 4 runs (97 to 103 atoms): 363 to 1,073 s each on 16 vCPUs (AMD EPYC, Intel Xeon)."]}